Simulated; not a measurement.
{"formula": "VS2", "space_group": "R3m", "property": "orbital make-up of the electronic states", "method": {"name": "r²SCAN+rVV10, with Löwdin's projections of the states", "program": "our DFT code", "known_error": "In our tests on 61 crystals, our DFT code and VASP agreed within 0.05 eV on a centre and 1 point on a share nine times in ten, but another choice of orbitals often changes a share by 10 to 60% of itself, and typically moves a centre by 0.1 eV, or by 0.3 for an early metal's d and 0.7 for a metal's p."}, "notes": ["Our DFT code projects the states on free atoms' orbitals, made orthogonal by Löwdin's method, and our own script averages over energy, so counts and shares are approximate.", "A shell's centre is the mean energy of the middle 80% of its filled states, over all its element's atoms, and its marks are the means around their 10% and 90% points. Its count includes its share of the bonds, so a formally empty shell has one too.", "Energies are from the valence-band top, and states are counted down to −17 eV. A shell may have gaps between its marks, so its centre is a mean and needn't be a level. Weight in a distant band can pull a mark far out, and the centre too.", "The shares of the highest filled and the lowest empty state are means over any states that are degenerate with them. Those within 0.3 eV can differ, since a flatter band nearby can outweigh that state.", "The rest of the states lies in shells that aren't named, such as most elements' outer s, or in no orbital, as between the atoms. Most metals' empty p shells aren't projected on, so their neighbours' counts and shares take in part of that weight.", "The remaining notes are on the crystal's structure and ground state.", "r²SCAN+rVV10 can choose the wrong magnetic order, or give one to a crystal that really has none."], "caution": "The crystal's structure or ground state is in some doubt; see the notes after the results.", "structure": {"cell": {"a": 3.175, "c": 18.193}, "sites": [["V", "3a", 0, 0, 0], ["S", "3a", 0, 0, 0.2521], ["S", "3a", 0, 0, 0.4148]], "relaxed_in": "r²SCAN+rVV10", "starting_structure": "a calculated one from the Alexandria database"}, "values": {"filled_shells": {"V 3d": {"electrons_per_atom": 3.8, "centre_eV": -2.75, "lower_mark_eV": -6.9, "upper_mark_eV": -0.9}, "S 3p": {"electrons_per_atom": 4.4, "centre_eV": -3.36, "lower_mark_eV": -5.5, "upper_mark_eV": -1.4}}, "shares_within_0.3_eV_of_the_valence_band_top_percent": {"V 3d": 56, "S 3p": 39, "the rest": 4}, "shares_within_0.3_eV_of_the_conduction_band_bottom_percent": {"V 3d": 81, "S 3p": 12, "the rest": 7}, "shares_of_the_highest_filled_state_percent": {"V 3d": 61, "S 3p": 35, "the rest": 4}, "shares_of_the_lowest_empty_state_percent": {"V 3d": 76, "S 3p": 14, "the rest": 10}}, "ground_state": {"method": "r²SCAN+rVV10", "program": "our DFT code", "energy_above_hull_meV_per_atom": 13, "magnetic_order": "antiferromagnetic", "kind_of_order_is_decided_in_this_method": false}, "notes_on_the_results": {"notes": ["The remaining notes are on the crystal's structure and ground state.", "The magnetic order is undecided, since the lowest states are too close to rank with confidence.", "Calculated moments can open a gap as narrow as this crystal's in one that is really a metal, as r²SCAN's do in TaSe₂, though a real gap may also be wider."]}, "run_times": {"this_property": ["Our DFT code, r²SCAN+rVV10 single point with density of states (6 atoms, 11×11×11 k-mesh, 20×20×20 k-mesh for the density of states, spin-polarised): 60 s on 16 vCPUs (AMD EPYC)."]}}